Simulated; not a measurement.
{"formula": "Ca2Au3In", "space_group": "Fmmm", "property": "optical response and colour of a metal", "method": {"name": "r²SCAN", "program": "dft", "known_error": "In our tests on 21 metals, its reflectance near 633 nm missed the measured one by 4 percentage points in the median, but by 19 to 28 in copper, TiN and AuAl₂, and in an earlier test by 38 in VN."}, "notes": ["The spectrum is that of independent particles, without local fields or spin–orbit coupling. The free electrons' damping isn't calculated, but taken as 0.1 eV. The transitions between bands are smeared by 0.1 eV, and their lifetimes, which would smooth peaks and dips, are left out.", "A reflectance is a flat surface's at normal incidence, and the colour is that of its mirror reflection in daylight. They and ε are means over polarisations. The film is free-standing and has that mean ε, and the sunlight is AM1.5G. The sphere is far smaller than the wavelength, and a value for a range is a mean over photon energy. The dip is the lowest clear local minimum from 390 to 750 nm, and its place is only rough.", "r²SCAN puts the filled d bands of Au too high, so any transitions from them begin too low, in a true metal by some tenths of an eV.", "The lowest plasmon is taken as the first energy at which ε₁ rises through zero with an ε₂ under 2, or under 5 if that zero is sharp. The strongest peak of energy loss can lie far higher. Over 8 eV ε₁ often grazes zero, so the plasmon can be many eV wide, and another zero could have counted. Its energy hasn't been tested against measurement."], "values": {"unscreened_plasma_energy_of_free_electrons_eV": 5.04, "least_unscreened_plasma_energy_over_polarisations_eV": 4.93, "polarisation_of_plasmon_and_onset": "none, as they are those of the mean ε", "lowest_plasmon_eV": 11.01, "interband_onset_eV": null, "reflectance_percent": {"450 nm": 62, "550 nm": 56, "633 nm": 53, "650 nm": 57}, "permittivity_at_633_nm": {"ε1": -10, "ε2": 10}, "dip_in_reflectance": {"wavelength_nm": 610, "reflectance_percent": 51}, "interband_ε2": {"0.5 eV": 50, "0.75 eV": 31, "1 eV": 19, "1.25 eV": 15, "1.5 eV": 19, "2 eV": 9.1, "3 eV": 7.0, "5 eV": 6.6}, "plasmonic_quality_−ε1/ε2_at_633_nm": 1.0, "colour_CIELAB": {"L*": 79, "a*": 0, "b*": -6, "C*": 6}, "sunlight_absorbed_by_an_opaque_piece_percent": 32, "daylight_through_a_10_nm_film_percent": 44, "width_of_hyperbolic_range_eV": 0.61, "absorption_of_a_small_sphere_in_water_um2_per_um3": {"400 to 700 nm": 28, "700 to 1350 nm": 10}, "mean_interband_ε2_from_800_to_2500_nm": 25}, "structure": {"cell": {"a": 7.123, "b": 9.549, "c": 16.374}, "sites": [["Ca", "8f", 0.25, 0.25, 0.25], ["Ca", "8g", 0.2409, 0, 0], ["Au", "8i", 0, 0, 0.1673], ["Au", "16m", 0, 0.2471, 0.4156], ["In", "8i", 0, 0, 0.3334]], "relaxed_in": "r²SCAN", "starting_structure": "a calculated one from the Alexandria database"}, "ground_state": {"method": "r²SCAN", "program": "dft", "energy_above_hull_meV_per_atom": 57, "magnetic_order": "none"}, "notes_on_the_results": {"notes": ["The free electrons' plasma energy is 5.04 eV (5.1 along a, 5.0 along b and 4.9 along c). The mean ε₁ first rises through zero at 3.70 eV, but with an ε₂ of 4.3 that is too damped to count as a plasmon. With such a loss a zero counts only if its width is under a fifth of its energy, and this one's width is 1.71 eV. The lowest zero that is sharp, or has little loss, is the plasmon at 11.01 eV. By axis, the lowest plasmons are: 1.93 eV along a, none under 8 eV (a zero at 3.55 eV is too damped) along b and none under 8 eV (a zero at 3.48 eV is too damped) along c.", "Up to 8 eV, the mean ε₂ of the transitions between bands has local peaks of 9.1 at 2.8 eV and 6.6 at 5.1 eV. It is already over 1 at 0.3 eV, the lowest energy that is looked at, so no onset is given. A clear window, in which it stays under 1 just above the plasmon, is looked for only where the plasmon lies under 5 eV.", "At 633 nm, by axis, ε is 0.53 + 1.4i along a, −16 + 15i along b and −15 + 14i along c. Depending on the polarisation, it reflects 11% along a, 73% along b and 73% along c, a contrast of 62 points.", "Between 0.5 and 5 eV, a small sphere of it in water absorbs with its most prominent peak at 3.11 eV, where its cross-section for each volume is 81 μm² per μm³ and ε is −3.1 + 2.8i for the polarisation that absorbs most. The sphere's plasmon needs ε₁ near −3.5 and a small ε₂.", "From 2.02 eV to 2.63 eV the crystal is hyperbolic: ε₁ is negative for one polarisation and positive for another, and in both larger in size than ε₂. The loss matters least at 2.41 eV, where ε is 8.1 + 5.5i along a, −8.3 + 7.7i along b and −11 + 7.6i along c. Its lower end is set by the positive ε₁, and just beyond it ε is 1.4 + 1.4i along a. Its upper end is set by the positive ε₁, and just beyond it ε is 11 + 11i along a."]}, "run_times": {"this_property": ["r²SCAN single point with independent-particle optics (12 atoms, 240 k-points, 120-point k-mesh for the optics, 190 bands, k·p interpolation between the k-points): 4.1 min on 4 vCPUs (Intel Xeon)."]}}